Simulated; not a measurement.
{"material": "amorphous SiO₂/largely crystalline HfO₂ with an oxide layer of 75% Ti and 25% Dy", "family": "dipole layers between amorphous silica and largely crystalline hafnia", "design": {"dopant": "Dy", "codopant": "Ti", "share": 75}, "added_cations_1e14_per_cm2": {"Dy": 1.81, "Ti": 5.44}, "method": "Learned potentials made this structure. NEP89 quenched the two films, and PET-MAD relaxed them, and then, with every mass set to 25 u, melted the middle of the stack at 5000 K, held it at 3200 K for 4.5 ps, cooled it to 1400 K in 9 ps and then to 100 K, and relaxed it. r²SCAN in our DFT code at 500 eV (PAW, Γ point, dipole correction) then relaxed it for up to 12 steps, towards 0.12 eV/Å. Atoms tagged 0 stayed where the potentials put them, and those tagged 2 moved as one body. The undoped stacks' and crystalline oxides' values were calculated beforehand in our DFT code, with the same PAW files. A threshold shift is the vacuum step of a blank, which is the same stack with a layer of HfO₂, less this stack's. The learned potential is poor for open 4f shells, so it melted Y in place of Dy, and only the DFT relaxation tells the two apart. There Dy is trivalent, with its 4f electrons held in the core, so their levels are left out of the gap.", "check_against_measurements": "This method missed its check: for six elements, differences between mean shifts were 0.32 V off, where 0.25 was allowed and predicting no change gives 0.44. That supports a large change's direction, and not its size. The other quantities are unchecked. Measured with Dy alone, in other stacks: about −0.25 V from a 1 nm cap, of which an unknown share reached the interface (Van Elshocht et al., Journal of Vacuum Science and Technology B 27, 209, 2009). Measured with Ti alone, in other stacks: about +0.25 V for 1 nm of its oxide (Maeng et al., Applied Physics Letters 96, 082905, 2010).", "limits": "There is no silicon channel, gate metal or fixed charge, and the layer was put at the interface by hand. The potentials have no explicit long-range electrostatics. PET-MAD's energies favour large dipoles more than r²SCAN's do, so it probably exaggerates differences between layers. The slab's free faces can set its gap. The melt's height is fixed by an assumed volume for each oxide, which the added thickness mostly repeats.", "note": "This is one small glass. Its step scatters from glass to glass by 0.6 to 1.2 V, depending on the layer, so only the mean of many is a prediction. A state's shares are as our DFT code divides it among the atoms, and another division would give other shares.", "caution": "Some of these results are doubtful; see the notes after them.", "zero_of_the_shifts": "The blank only adds HfO₂ to HfO₂, which should shift nothing, yet its vacuum step lies 0.26 ± 0.05 V from that of the stack with no layer, for an unknown cause. So the zero of these shifts is unsure by about that much, and those from the blank were mostly more negative than the measured ones. This layer's mean shift is negative from the blank and positive from the stack with no layer, so the calculation doesn't show which way it moves a threshold.", "threshold_shift_of_all_cells_V": {"mean": -0.011, "standard_error": 0.064, "cells": 127, "mean_from_the_stack_with_no_layer": 0.257}, "r2SCAN": {"vacuum_step_hafnia_less_silica_eV": -1.13, "slab_gap_eV": 2.914, "highest_filled_state_shares": {"O": 0.95, "Si": 0.0, "Hf": 0.02, "Ti": 0.02, "Dy": 0.0}, "lowest_empty_state_shares": {"O": 0.19, "Si": 0.0, "Hf": 0.04, "Ti": 0.77, "Dy": 0.0}, "threshold_shift_V": -0.798, "largest_force_left_eV_per_angstrom": 0.11, "dopants": {"Dy": {"effective_coordination_number": 5.27, "oxygen_bond_angstrom": 2.267, "share_of_its_oxygens_on_Si": 0.25, "share_of_its_oxygens_on_Hf": 0.42}, "Ti": {"effective_coordination_number": 4.36, "oxygen_bond_angstrom": 1.89, "share_of_its_oxygens_on_Si": 0.27, "share_of_its_oxygens_on_Hf": 0.54}}, "Si_O_Si_bridges": 44, "oxygens_on_one_Si": 8, "O_O_bonds": 0}, "structure_from_the_learned_potentials": {"cell_angstrom": [10.5, 10.5, 29.0], "elements": "O O O O Si O O Si Si Si O O Si O O O O Si Si O O O O O Si Si O Si O O O O O Si Si Si O Si Si Si Si O O O O O O Si O O O O O O O O O O Si Si Si O O Si O O Si O O O Si O O O O O Hf O O Hf O O O O Hf O O O O O O O Hf O Hf O Hf O O Hf O O Hf Hf Hf Hf O Hf Hf O O Hf O O Hf O O O O O O Hf Hf O Hf O O O O O Hf Hf Hf O O Hf O Hf O O Hf O O O O O Ti Ti Ti O O O O O O O Ti O O Ti O O Dy Ti Dy O O", "tags": "10110100000110001001000101100101011111111000110110010101111011101001000121111222212212211111221112221112111221121212212121112112121222221221122211111111111111111111111", "positions_angstrom": [[2.533, 7.26, 9.742], [8.428, 9.501, 7.403], [1.32, 2.472, 9.529], [1.55, 0.073, 15.248], [6.46, 1.243, 5.927], [7.163, 6.39, 11.292], [7.334, 5.438, 5.644], [0.918, 10.482, 6.441], [5.293, 10.36, 8.172], [8.407, 6.592, 6.102], [3.147, 2.494, 6.01], [8.398, 5.574, 13.564], [7.489, 7.972, 11.273], [2.041, 4.934, 5.98], [6.105, 4.55, 7.894], [6.341, 0.931, 7.519], [5.241, 10.304, 9.776], [0.314, 2.493, 8.254], [7.405, 8.448, 8.099], [1.701, 9.852, 10.165], [0.814, 1.424, 7.164], [8.409, 8.034, 5.272], [5.873, 8.886, 7.71], [4.534, 5.341, 9.953], [0.693, 5.272, 6.848], [5.001, 9.311, 11.024], [5.546, 1.635, 12.303], [3.574, 0.929, 6.055], [9.287, 2.164, 8.647], [5.381, 2.922, 9.908], [3.861, 0.274, 7.531], [3.749, 9.907, 11.835], [2.281, 0.068, 5.543], [0.417, 9.504, 9.23], [0.974, 9.308, 14.405], [1.456, 5.335, 12.042], [2.945, 6.066, 11.964], [1.01, 6.781, 9.538], [9.068, 1.447, 10.1], [7.053, 5.371, 12.59], [2.152, 10.188, 11.677], [7.872, 6.982, 7.594], [10.147, 10.115, 5.493], [5.003, 0.852, 5.257], [6.318, 9.01, 11.98], [10.454, 7.998, 9.572], [0.218, 3.897, 7.513], [6.331, 2.528, 11.215], [1.91, 1.256, 11.893], [9.927, 5.966, 6.077], [1.153, 6.205, 8.076], [4.727, 7.764, 10.692], [7.592, 0.254, 5.267], [1.41, 9.337, 12.833], [3.555, 4.084, 8.021], [7.546, 1.594, 10.59], [8.701, 8.135, 12.33], [6.913, 3.872, 11.948], [1.087, 2.435, 11.156], [6.264, 4.364, 6.262], [3.696, 6.543, 10.587], [9.711, 10.466, 9.772], [0.608, 5.751, 10.697], [4.898, 4.13, 8.934], [9.984, 2.15, 11.261], [6.743, 2.852, 5.812], [3.355, 4.049, 6.395], [1.665, 3.743, 11.855], [0.94, 9.397, 7.645], [4.732, 4.597, 5.707], [8.635, 9.6, 5.794], [7.554, 8.476, 9.729], [4.513, 9.561, 21.928], [5.882, 0.835, 19.896], [9.319, 4.331, 16.259], [3.13, 4.364, 20.098], [9.502, 4.27, 18.203], [7.282, 0.814, 23.687], [1.984, 9.559, 21.721], [0.742, 2.561, 23.31], [7.282, 7.817, 23.699], [0.189, 9.51, 18.133], [7.282, 4.31, 23.694], [4.839, 4.315, 23.736], [4.446, 1.003, 18.358], [4.838, 7.809, 23.738], [4.518, 2.563, 21.922], [8.097, 9.099, 17.968], [8.427, 0.668, 19.954], [5.884, 4.408, 19.985], [0.612, 4.362, 19.554], [0.19, 2.951, 14.36], [5.987, 2.562, 23.316], [9.76, 9.56, 21.93], [4.442, 4.378, 18.55], [0.477, 6.383, 17.859], [6.995, 2.609, 19.676], [4.84, 0.814, 23.738], [7.233, 6.07, 21.738], [5.986, 9.561, 23.319], [1.471, 4.794, 15.723], [0.602, 7.791, 19.956], [9.662, 0.87, 18.245], [0.737, 6.062, 23.312], [1.705, 2.594, 19.524], [1.691, 9.556, 19.589], [8.39, 2.593, 18.263], [3.399, 7.811, 22.207], [5.982, 6.062, 23.319], [8.339, 4.351, 20.084], [3.115, 6.035, 18.049], [8.646, 7.813, 22.221], [3.158, 0.836, 19.936], [7.232, 9.563, 21.734], [1.764, 6.106, 19.618], [4.516, 6.063, 21.919], [10.094, 4.315, 23.741], [8.353, 6.076, 18.314], [2.035, 7.815, 23.685], [3.024, 9.307, 18.021], [9.762, 6.065, 21.926], [9.565, 7.803, 18.566], [6.963, 9.577, 19.619], [0.669, 0.853, 19.79], [3.402, 4.313, 22.204], [0.437, 2.431, 17.79], [4.395, 8.003, 16.242], [1.989, 2.564, 21.721], [3.165, 7.756, 20.033], [2.035, 4.308, 23.678], [4.411, 7.666, 18.278], [3.404, 0.812, 22.205], [8.65, 4.314, 22.219], [10.095, 0.813, 23.739], [9.765, 2.565, 21.927], [0.74, 9.559, 23.311], [5.764, 9.944, 17.784], [8.652, 0.813, 22.216], [2.035, 0.809, 23.675], [8.372, 7.859, 20.166], [7.245, 10.034, 16.218], [1.986, 6.068, 21.726], [10.093, 7.81, 23.743], [7.237, 2.567, 21.732], [9.899, 9.051, 14.48], [3.057, 2.819, 18.013], [6.987, 6.021, 19.618], [4.835, 1.094, 13.954], [10.075, 4.542, 14.614], [7.332, 8.318, 14.963], [3.611, 0.774, 16.524], [4.147, 9.775, 14.384], [5.805, 5.933, 13.448], [6.229, 0.814, 15.108], [8.818, 0.581, 16.461], [0.656, 5.684, 13.359], [3.19, 9.612, 15.996], [5.673, 5.962, 18.09], [5.57, 2.688, 18.136], [8.851, 7.586, 14.095], [9.974, 6.683, 15.408], [1.821, 8.127, 15.26], [5.263, 7.8, 14.249], [1.114, 6.472, 16.079], [1.891, 2.391, 15.701], [3.659, 2.285, 14.399], [5.911, 7.81, 19.676]]}, "structure_after_r2SCAN": {"cell_angstrom": [10.5, 10.5, 29.0], "elements": "O O O O Si O O Si Si Si O O Si O O O O Si Si O O O O O Si Si O Si O O O O O Si Si Si O Si Si Si Si O O O O O O Si O O O O O O O O O O Si Si Si O O Si O O Si O O O Si O O O O O Hf O O Hf O O O O Hf O O O O O O O Hf O Hf O Hf O O Hf O O Hf Hf Hf Hf O Hf Hf O O Hf O O Hf O O O O O O Hf Hf O Hf O O O O O Hf Hf Hf O O Hf O Hf O O Hf O O O O O Ti Ti Ti O O O O O O O Ti O O Ti O O Dy Ti Dy O O", "tags": "10110100000110001001000101100101011111111000110110010101111011101001000121111222212212211111221112221112111221121212212121112112121222221221122211111111111111111111111", "positions_angstrom": [[2.58, 7.294, 9.705], [8.428, 9.501, 7.403], [1.339, 2.518, 9.513], [1.662, 0.165, 15.049], [6.46, 1.243, 5.927], [7.245, 6.384, 11.192], [7.334, 5.438, 5.644], [0.918, 10.482, 6.441], [5.293, 10.36, 8.172], [8.407, 6.592, 6.102], [3.147, 2.494, 6.01], [8.525, 5.545, 13.378], [7.547, 7.969, 11.214], [2.041, 4.934, 5.98], [6.105, 4.55, 7.894], [6.341, 0.931, 7.519], [5.297, 10.348, 9.774], [0.314, 2.493, 8.254], [7.405, 8.448, 8.099], [1.721, 9.934, 10.069], [0.814, 1.424, 7.164], [8.409, 8.034, 5.272], [5.873, 8.886, 7.71], [4.552, 5.33, 9.951], [0.693, 5.272, 6.848], [5.049, 9.3, 10.964], [5.547, 1.617, 12.255], [3.574, 0.929, 6.055], [9.287, 2.164, 8.647], [5.388, 2.906, 9.881], [3.861, 0.274, 7.531], [3.734, 9.775, 11.728], [2.281, 0.068, 5.543], [0.413, 9.523, 9.213], [1.014, 9.396, 14.272], [1.574, 5.4, 12.04], [3.052, 6.141, 11.944], [1.05, 6.811, 9.529], [9.095, 1.45, 10.104], [7.135, 5.358, 12.484], [2.189, 10.226, 11.575], [7.872, 6.982, 7.594], [10.147, 10.115, 5.493], [5.003, 0.852, 5.257], [6.347, 8.968, 11.953], [10.485, 8.015, 9.583], [0.218, 3.897, 7.513], [6.343, 2.509, 11.175], [2.028, 1.306, 11.83], [9.927, 5.966, 6.077], [1.153, 6.205, 8.076], [4.846, 7.758, 10.544], [7.592, 0.254, 5.267], [1.362, 9.395, 12.685], [3.555, 4.084, 8.021], [7.575, 1.581, 10.595], [8.789, 8.156, 12.218], [6.944, 3.858, 11.879], [1.14, 2.476, 11.142], [6.264, 4.364, 6.262], [3.759, 6.58, 10.529], [9.706, 10.464, 9.766], [0.684, 5.814, 10.73], [4.898, 4.13, 8.934], [10.041, 2.147, 11.252], [6.743, 2.852, 5.812], [3.355, 4.049, 6.395], [1.717, 3.803, 11.831], [0.94, 9.397, 7.645], [4.732, 4.597, 5.707], [8.635, 9.6, 5.794], [7.588, 8.527, 9.706], [4.689, 9.684, 21.589], [6.041, 0.936, 19.563], [9.322, 4.348, 16.007], [3.319, 4.468, 19.751], [9.669, 4.386, 17.939], [7.458, 0.938, 23.349], [2.16, 9.682, 21.383], [0.918, 2.684, 22.971], [7.458, 7.94, 23.36], [0.425, 9.63, 17.796], [7.458, 4.433, 23.355], [5.014, 4.438, 23.397], [4.621, 1.085, 18.023], [5.014, 7.932, 23.4], [4.693, 2.686, 21.584], [8.347, 9.278, 17.64], [8.597, 0.771, 19.643], [6.056, 4.519, 19.638], [0.795, 4.475, 19.249], [0.256, 3.019, 14.114], [6.163, 2.685, 22.978], [9.936, 9.684, 21.592], [4.628, 4.472, 18.195], [0.661, 6.478, 17.537], [7.144, 2.708, 19.348], [5.016, 0.937, 23.4], [7.409, 6.193, 21.4], [6.161, 9.684, 22.981], [1.569, 4.771, 15.615], [0.794, 7.904, 19.618], [9.84, 0.974, 17.94], [0.913, 6.185, 22.974], [1.892, 2.696, 19.207], [1.878, 9.686, 19.271], [8.587, 2.691, 18.004], [3.575, 7.934, 21.869], [6.157, 6.185, 22.981], [8.503, 4.487, 19.746], [3.305, 6.142, 17.727], [8.822, 7.936, 21.882], [3.331, 0.971, 19.621], [7.408, 9.686, 21.396], [1.947, 6.207, 19.279], [4.692, 6.186, 21.581], [10.27, 4.438, 23.402], [8.542, 6.21, 18.001], [2.211, 7.938, 23.347], [3.293, 9.536, 17.745], [9.938, 6.188, 21.588], [9.776, 7.932, 18.229], [7.164, 9.696, 19.284], [0.841, 0.963, 19.492], [3.578, 4.436, 21.866], [0.616, 2.537, 17.495], [4.481, 8.1, 15.961], [2.164, 2.687, 21.383], [3.344, 7.879, 19.69], [2.211, 4.432, 23.34], [4.589, 7.77, 17.985], [3.58, 0.935, 21.866], [8.826, 4.437, 21.881], [10.271, 0.936, 23.4], [9.94, 2.688, 21.588], [0.916, 9.682, 22.973], [5.999, 10.053, 17.449], [8.828, 0.936, 21.878], [2.211, 0.932, 23.337], [8.574, 8.008, 19.82], [7.479, 10.193, 15.91], [2.162, 6.191, 21.387], [10.269, 7.933, 23.404], [7.413, 2.69, 21.394], [9.939, 9.137, 14.412], [3.238, 2.885, 17.685], [7.165, 6.136, 19.282], [4.91, 1.293, 13.993], [10.052, 4.566, 14.401], [7.402, 8.395, 14.756], [3.879, 0.898, 16.119], [4.325, 9.903, 14.148], [5.932, 5.954, 13.367], [6.425, 1.056, 14.972], [9.044, 0.755, 16.136], [0.843, 5.814, 13.396], [3.343, 9.715, 15.718], [5.854, 6.081, 17.767], [5.752, 2.782, 17.803], [8.926, 7.642, 13.985], [9.983, 6.74, 15.267], [1.912, 8.211, 15.046], [5.378, 7.875, 14.013], [1.218, 6.477, 15.726], [1.984, 2.507, 15.47], [3.79, 2.611, 14.26], [6.105, 7.927, 19.348]]}, "notes_on_the_results": {"known_limit": "Where our DFT code holds a lanthanide's 4f shell in the core, it uses pslibrary's PAW files with an added f projector. That projector was set by agreement with VASP, so a repeat in VASP isn't wholly independent. "}, "run_times": ["melt and quench of 2 cells with the learned potential PET-MAD, 64 runs (167 atoms): 2,048 to 5,146 s each on 4 vCPUs (AMD EPYC, Intel Xeon).", "r²SCAN relaxation in our DFT code, 127 runs (167 atoms): 100 to 1,174 s each on 16 vCPUs (AMD EPYC, Intel Xeon).", "HSE06 single point in our DFT code, 4 runs (167 atoms): 507 to 1,115 s each on 16 vCPUs (AMD EPYC, Intel Xeon)."]}